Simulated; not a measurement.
{"material": "amorphous Ge₀.₇Zr₀.₃O₂ on monolayer WS₂", "family": "amorphous insulators on monolayer channels", "design": {"channel": "WS2", "host": "Ge", "guest": "Zr", "share": 0.3, "nitrogen": 0}, "what": "one periodic stack of amorphous Ge₀.₇Zr₀.₃O₂ and monolayer WS₂, with two interfaces", "formula": "W12Zr12Ge28H8O84S24", "method": "A stack is periodic, with one perfect trigonal prismatic sheet of 12 formula units between the two faces of a film of the insulator. The film was melted and quenched alone by the learned potential PET-MAD, with every mass set to 25 u, and four hydrogens on each face, which extra anions balance (two H₂O in an oxide). Restraints kept it within 21 Å, the anions apart, and each hydrogen on an anion near its face. That potential, with D3's dispersion, laid the sheet on the film and set the stack's height. Then r²SCAN+rVV10 relaxed its atoms for up to about eight steps at Γ, and r²SCAN at one other k-point lined up the sheet and the film's middle by the potentials at their atoms. The insulator's edges are medians over 6 cells of the glass alone, which PET-MAD quenched and r²SCAN relaxed. They are from PBE0 with 1/ε∞ of exact exchange, in one snapshot of PET-MAD's zero-point and 300 K vibrations. The sheet is cut from the 2H crystal, as r²SCAN+rVV10 relaxes that. Its edges are the free sheet's in HSE06, each moved as spin–orbit coupling moves r²SCAN's. The code is our DFT code, but for the crystal, the spin–orbit shifts and the glass's ε∞, which are VASP's.", "check_against_measurements": {"summary": "This method failed its check, against 20 barriers for holes by photoemission on MoS₂ and WS₂ of one or more layers. A change of insulator was 1.31 eV off (root mean square), where 0.5 was allowed and predicting no change gives 1.28. The values were 1.0 eV off, and the worst, one each of TiO₂ and ZnO, 2.5 eV. Three changes of channel on silica were 0.95 eV off, against 0.57. Six conduction edges by internal photoemission were from 0.4 eV too low to 1.4 eV too high. These figures are from before hydrogen was tethered to the anions in the melt. The channel's gap, which the barrier for electrons subtracts, is unchecked, as are the density, the permittivity and the bonds.", "properties": {}}, "caveats": ["The barriers rest on the dipoles of the film's faces, which the potential and the assumed amount of hydrogen set, and the standard errors leave that out. The potential feels no long-range field, and nothing keeps a film unpolarised. So a stack's barriers are for the film's middle, between faces whose own can differ by 2 eV. An insulator that is grown on a sheet may meet it quite differently, and its screening of the sheet's gap isn't included.", "A stack has a gap if r²SCAN gives it over 0.3 eV at its one k-point. The others are averaged in, and the mean is unsound if they are the majority.", "By our own rule, a cell is partly crystallised if its cations' strongest Bragg peak is over half a perfect crystal's. Glassy ones have 0.15 to 0.4 of it, and some lie between.", "The hybrid's gaps of these glasses can miss those of real films by about 2 eV either way. Silica's is 9.9 eV against a measured 8.9 (Afanas'ev and Stesmans, 2000).", "The quick quench leaves defects in some films, such as molecules of water, or silicon with under four anions."], "this_stack": {"electron_barrier_ev": 1.043, "hole_barrier_ev": 3.206, "r2scan_gap_at_one_k_point_ev": 1.946}, "mean_of_all_stacks": {"electron_barrier_ev": 0.662, "hole_barrier_ev": 3.59, "percent_with_a_gap": 100.0}, "partly_crystallised": false, "strongest_bragg_peak_of_the_cations": 0.235, "closest_pair_across_without_hydrogen": {"atoms": "S–O", "angstrom": 3.0}, "hydrogens_on_no_anion": 0, "quench_ps": 15.0, "structure_from_learned_potential": {"lattice_angstrom": [[10.97, 0.0, 0.0], [-5.485, 9.5, 0.0], [0.0, 0.0, 27.735]], "sites_fractional": [["W", 0.1674, 0.6552, 0.0467], ["S", 0.8334, 0.3218, 0.9897], ["S", 0.8334, 0.3224, 0.1017], ["W", 0.3332, 0.9883, 0.0456], ["S", 0.0011, 0.6543, 0.9909], ["S", 0.9997, 0.6548, 0.1029], ["W", 0.1659, 0.155, 0.0458], ["S", 0.833, 0.8224, 0.9906], ["S", 0.8329, 0.8216, 0.1028], ["W", 0.3332, 0.4885, 0.0461], ["S", 0.9987, 0.1545, 0.9898], ["S", 0.0001, 0.1557, 0.1025], ["W", 0.4996, 0.8215, 0.0461], ["S", 0.1665, 0.4886, 0.99], ["S", 0.1666, 0.4878, 0.1026], ["W", 0.5002, 0.3216, 0.0457], ["S", 0.1652, 0.9875, 0.9896], ["S", 0.1671, 0.9893, 0.1022], ["W", 0.6665, 0.655, 0.0462], ["S", 0.3332, 0.3222, 0.9895], ["S", 0.334, 0.322, 0.102], ["W", 0.8332, 0.9887, 0.0467], ["S", 0.5001, 0.655, 0.9898], ["S", 0.4999, 0.655, 0.1024], ["W", 0.6662, 0.1547, 0.0458], ["S", 0.3326, 0.8208, 0.9897], ["S", 0.3339, 0.8231, 0.1025], ["W", 0.8333, 0.4886, 0.0461], ["S", 0.5004, 0.1553, 0.9892], ["S", 0.5, 0.1552, 0.1017], ["W", 1.0, 0.8216, 0.0466], ["S", 0.6674, 0.4892, 0.9896], ["S", 0.6663, 0.4883, 0.1019], ["W", 0.0, 0.3215, 0.0461], ["S", 0.6667, 0.9877, 0.99], ["S", 0.6662, 0.9888, 0.1022], ["Zr", 0.6544, 0.0393, 0.7025], ["Zr", 0.0563, 0.7928, 0.4867], ["O", 0.6767, 0.0987, 0.6284], ["Ge", 0.544, 0.3857, 0.5889], ["O", 0.1888, 0.8421, 0.8361], ["O", 0.6945, 0.1561, 0.1875], ["O", 0.3346, 0.165, 0.3427], ["Zr", 0.3431, 0.974, 0.7939], ["O", 0.1017, 0.2972, 0.6767], ["Ge", 0.6303, 0.7378, 0.3869], ["O", 0.574, 0.6744, 0.7872], ["Ge", 0.7683, 0.2972, 0.631], ["O", 0.0726, 0.0086, 0.6785], ["Ge", 0.9155, 0.9917, 0.5371], ["O", 0.9259, 0.6105, 0.8165], ["Ge", 0.1903, 0.6204, 0.2966], ["O", 0.4548, 0.2157, 0.5664], ["O", 0.982, 0.9127, 0.8175], ["O", 0.3027, 0.434, 0.7815], ["O", 0.2327, 0.8753, 0.7145], ["O", 0.7462, 0.7085, 0.3491], ["O", 0.0511, 0.5887, 0.2583], ["O", 0.8849, 0.2916, 0.4154], ["Ge", 0.8007, 0.4599, 0.5323], ["Ge", 0.6706, 0.6104, 0.2944], ["O", 0.4883, 0.786, 0.8633], ["O", 0.0948, 0.1958, 0.3386], ["O", 0.2272, 0.6004, 0.6843], ["O", 0.7696, 0.2626, 0.8091], ["O", 0.5646, 0.3278, 0.1982], ["O", 0.0573, 0.9166, 0.3407], ["Ge", 0.0093, 0.7782, 0.8418], ["O", 0.6369, 0.3625, 0.6409], ["O", 0.3599, 0.49, 0.881], ["O", 0.4416, 0.6904, 0.5079], ["Zr", 0.5464, 0.2701, 0.7102], ["O", 0.1747, 0.4568, 0.3088], ["O", 0.4087, 0.9367, 0.3471], ["Zr", 0.3685, 0.0116, 0.5537], ["Ge", 0.555, 0.0474, 0.3136], ["O", 0.1414, 0.1111, 0.4232], ["O", 0.1925, 0.8781, 0.4181], ["O", 0.2587, 0.9454, 0.6157], ["O", 0.9172, 0.7775, 0.4378], ["Ge", 0.2262, 0.3876, 0.8391], ["Zr", 0.4496, 0.6376, 0.6309], ["O", 0.8335, 0.0434, 0.6983], ["Ge", 0.2283, 0.0026, 0.67], ["O", 0.0518, 0.1475, 0.5119], ["Ge", 0.8785, 0.5204, 0.2813], ["O", 0.0431, 0.1541, 0.7629], ["O", 0.6455, 0.966, 0.7848], ["O", 0.1796, 0.5086, 0.501], ["O", 0.3601, 0.777, 0.7726], ["O", 0.9598, 0.8618, 0.5342], ["O", 0.0068, 0.4478, 0.7418], ["Zr", 0.3528, 0.516, 0.455], ["O", 0.8758, 0.5452, 0.3425], ["O", 0.3623, 0.1745, 0.6795], ["O", 0.3461, 0.7174, 0.264], ["O", 0.1658, 0.443, 0.4133], ["O", 0.6752, 0.1786, 0.3488], ["O", 0.7566, 0.0761, 0.8799], ["O", 0.56, 0.0586, 0.4525], ["O", 0.0963, 0.4339, 0.8431], ["O", 0.7293, 0.2555, 0.697], ["Zr", 0.5668, 0.8883, 0.4691], ["Ge", 0.47, 0.5167, 0.7542], ["O", 0.1577, 0.2082, 0.8531], ["O", 0.9505, 0.4238, 0.6403], ["O", 0.677, 0.5052, 0.5505], ["Ge", 0.0654, 0.435, 0.6852], ["O", 0.5726, 0.3395, 0.4023], ["Zr", 0.9992, 0.4503, 0.4575], ["Zr", 0.9832, 0.7346, 0.3784], ["Ge", 0.682, 0.9747, 0.58], ["O", 0.4956, 0.0561, 0.8425], ["Ge", 0.4606, 0.3371, 0.3594], ["Ge", 0.2818, 0.6645, 0.5341], ["O", 0.5492, 0.4133, 0.7541], ["O", 0.5057, 0.1174, 0.2655], ["O", 0.2918, 0.6372, 0.5947], ["O", 0.5551, 0.6216, 0.4345], ["Ge", 0.638, 0.2391, 0.2281], ["Zr", 0.9484, 0.4439, 0.8066], ["O", 0.8005, 0.6144, 0.2572], ["O", 0.9451, 0.751, 0.9008], ["O", 0.4653, 0.576, 0.6978], ["O", 0.266, 0.0992, 0.7836], ["Ge", 0.1575, 0.0848, 0.362], ["O", 0.4897, 0.6948, 0.3455], ["Zr", 0.6827, 0.2377, 0.4169], ["O", 0.3558, 0.4106, 0.3801], ["O", 0.7935, 0.3495, 0.2597], ["O", 0.7386, 0.9423, 0.5164], ["Ge", 0.5169, 0.7901, 0.8015], ["O", 0.5333, 0.9698, 0.5485], ["O", 0.6128, 0.8081, 0.6076], ["Ge", 0.667, 0.096, 0.8318], ["O", 0.2356, 0.03, 0.5046], ["Ge", 0.3142, 0.7688, 0.7089], ["O", 0.4544, 0.4703, 0.6048], ["O", 0.4785, 0.8482, 0.6817], ["O", 0.5055, 0.0824, 0.7396], ["O", 0.596, 0.6855, 0.2571], ["O", 0.2499, 0.8038, 0.5215], ["O", 0.1702, 0.6985, 0.3491], ["O", 0.9731, 0.5966, 0.5246], ["O", 0.6207, 0.9455, 0.2863], ["Ge", 0.0159, 0.124, 0.7006], ["Ge", 0.1106, 0.0873, 0.805], ["Ge", 0.5125, 0.7642, 0.2871], ["O", 0.5451, 0.4333, 0.3064], ["O", 0.3785, 0.7552, 0.4284], ["O", 0.6879, 0.9011, 0.4123], ["Ge", 0.1997, 0.161, 0.4819], ["O", 0.7764, 0.3159, 0.568], ["Ge", 0.1823, 0.3679, 0.3596], ["O", 0.9851, 0.2781, 0.2108], ["O", 0.0329, 0.6252, 0.4319], ["O", 0.7813, 0.3822, 0.4758], ["O", 0.8691, 0.0468, 0.5909], ["Ge", 0.2999, 0.8228, 0.3911], ["O", 0.3273, 0.339, 0.4837], ["H", 0.9924, 0.3651, 0.2218], ["H", 0.7924, 0.1846, 0.1953], ["H", 0.0046, 0.2416, 0.2396], ["H", 0.5142, 0.3515, 0.2214], ["H", 0.3512, 0.4379, 0.9103], ["H", 0.6936, 0.9985, 0.9004], ["H", 0.9956, 0.8355, 0.9198], ["H", 0.4515, 0.6899, 0.8753]]}, "structure_after_r2scan": {"lattice_angstrom": [[10.97, 0.0, 0.0], [-5.485, 9.5, 0.0], [0.0, 0.0, 27.735]], "sites_fractional": [["W", 0.193, 0.6644, 0.0425], ["S", 0.8596, 0.3312, 0.9853], ["S", 0.8593, 0.3311, 0.0985], ["W", 0.3593, 0.9976, 0.0416], ["S", 0.0275, 0.6642, 0.9858], ["S", 0.0258, 0.6639, 0.099], ["W", 0.1921, 0.1639, 0.0418], ["S", 0.8594, 0.832, 0.9863], ["S", 0.8595, 0.8309, 0.0988], ["W", 0.3592, 0.4977, 0.0422], ["S", 0.0255, 0.1643, 0.9853], ["S", 0.0267, 0.1647, 0.0988], ["W", 0.5253, 0.8302, 0.0424], ["S", 0.1924, 0.4978, 0.9857], ["S", 0.1926, 0.4972, 0.0989], ["W", 0.5265, 0.3313, 0.0416], ["S", 0.192, 0.9969, 0.9851], ["S", 0.1932, 0.998, 0.0984], ["W", 0.6925, 0.6639, 0.0422], ["S", 0.3591, 0.3312, 0.9854], ["S", 0.3595, 0.3304, 0.0984], ["W", 0.86, 0.9984, 0.0424], ["S", 0.5259, 0.6643, 0.9857], ["S", 0.5259, 0.6638, 0.099], ["W", 0.6925, 0.1647, 0.042], ["S", 0.3592, 0.8302, 0.9855], ["S", 0.3595, 0.8319, 0.0989], ["W", 0.8597, 0.4979, 0.0419], ["S", 0.5263, 0.1643, 0.985], ["S", 0.5254, 0.1644, 0.0979], ["W", 0.0265, 0.8307, 0.0422], ["S", 0.6934, 0.4984, 0.9852], ["S", 0.6927, 0.4973, 0.0985], ["W", 0.026, 0.3308, 0.0421], ["S", 0.6918, 0.9964, 0.9863], ["S", 0.6928, 0.9979, 0.0986], ["Zr", 0.6482, 0.036, 0.705], ["Zr", 0.0505, 0.7928, 0.4876], ["O", 0.6709, 0.0968, 0.6302], ["Ge", 0.5403, 0.3846, 0.5914], ["O", 0.1798, 0.8425, 0.8393], ["O", 0.6764, 0.1521, 0.1864], ["O", 0.3326, 0.166, 0.3463], ["Zr", 0.3368, 0.9689, 0.7973], ["O", 0.0988, 0.2927, 0.6746], ["Ge", 0.6258, 0.7404, 0.3878], ["O", 0.5686, 0.6737, 0.7873], ["Ge", 0.7617, 0.2945, 0.6336], ["O", 0.0658, 0.0034, 0.679], ["Ge", 0.9109, 0.9932, 0.5383], ["O", 0.9356, 0.6133, 0.8063], ["Ge", 0.182, 0.6197, 0.2978], ["O", 0.4509, 0.2149, 0.5688], ["O", 0.977, 0.9121, 0.8168], ["O", 0.294, 0.4355, 0.782], ["O", 0.2271, 0.8741, 0.716], ["O", 0.74, 0.7089, 0.3502], ["O", 0.0446, 0.5933, 0.26], ["O", 0.8795, 0.2957, 0.4139], ["Ge", 0.7983, 0.4588, 0.5344], ["Ge", 0.6638, 0.6112, 0.2951], ["O", 0.4794, 0.7838, 0.8641], ["O", 0.0927, 0.1958, 0.3398], ["O", 0.2173, 0.5986, 0.6859], ["O", 0.7573, 0.2609, 0.808], ["O", 0.5584, 0.3327, 0.1977], ["O", 0.0541, 0.9166, 0.3425], ["Ge", 0.9977, 0.7706, 0.8383], ["O", 0.6304, 0.3595, 0.6434], ["O", 0.3612, 0.4906, 0.8794], ["O", 0.4369, 0.6912, 0.5096], ["Zr", 0.5395, 0.2665, 0.7133], ["O", 0.1654, 0.4556, 0.3101], ["O", 0.3969, 0.9335, 0.3467], ["Zr", 0.3643, 0.0116, 0.5548], ["Ge", 0.543, 0.0494, 0.3135], ["O", 0.1339, 0.1097, 0.425], ["O", 0.1867, 0.8762, 0.4201], ["O", 0.2562, 0.9443, 0.6171], ["O", 0.9115, 0.7773, 0.4388], ["Ge", 0.2211, 0.3862, 0.8402], ["Zr", 0.4456, 0.6379, 0.632], ["O", 0.8293, 0.0434, 0.6994], ["Ge", 0.2231, 0.9998, 0.6714], ["O", 0.0473, 0.149, 0.5132], ["Ge", 0.8703, 0.5196, 0.2814], ["O", 0.0451, 0.1551, 0.7621], ["O", 0.6397, 0.9634, 0.7861], ["O", 0.1747, 0.5097, 0.5018], ["O", 0.353, 0.7745, 0.7739], ["O", 0.9551, 0.8634, 0.535], ["O", 0.0024, 0.4233, 0.7439], ["Zr", 0.3485, 0.5167, 0.4557], ["O", 0.8681, 0.544, 0.343], ["O", 0.3568, 0.1714, 0.6815], ["O", 0.3381, 0.7166, 0.2656], ["O", 0.1602, 0.4412, 0.4147], ["O", 0.6622, 0.1779, 0.3501], ["O", 0.7668, 0.0858, 0.8782], ["O", 0.5545, 0.0593, 0.454], ["O", 0.09, 0.4307, 0.8455], ["O", 0.7212, 0.2505, 0.6991], ["Zr", 0.5619, 0.889, 0.4705], ["Ge", 0.4616, 0.5151, 0.7553], ["O", 0.1537, 0.2066, 0.853], ["O", 0.9428, 0.4224, 0.6435], ["O", 0.674, 0.5032, 0.553], ["Ge", 0.0615, 0.4287, 0.686], ["O", 0.57, 0.3453, 0.405], ["Zr", 0.9943, 0.4488, 0.4575], ["Zr", 0.976, 0.7328, 0.379], ["Ge", 0.6777, 0.9761, 0.5817], ["O", 0.4909, 0.05, 0.845], ["Ge", 0.458, 0.34, 0.3613], ["Ge", 0.2765, 0.6642, 0.5355], ["O", 0.5403, 0.4115, 0.7557], ["O", 0.4965, 0.1243, 0.2666], ["O", 0.2862, 0.6343, 0.5959], ["O", 0.55, 0.6242, 0.4355], ["Ge", 0.6287, 0.241, 0.2272], ["Zr", 0.9433, 0.4372, 0.807], ["O", 0.794, 0.6159, 0.2581], ["O", 0.9009, 0.7113, 0.8914], ["O", 0.455, 0.5741, 0.6989], ["O", 0.2644, 0.0971, 0.7848], ["Ge", 0.1542, 0.0849, 0.3639], ["O", 0.4844, 0.6997, 0.3472], ["Zr", 0.6763, 0.2387, 0.4178], ["O", 0.3513, 0.4129, 0.3812], ["O", 0.7873, 0.3499, 0.2587], ["O", 0.7346, 0.9444, 0.5179], ["Ge", 0.5104, 0.7874, 0.8028], ["O", 0.5286, 0.97, 0.55], ["O", 0.6083, 0.8098, 0.6095], ["Ge", 0.6632, 0.0953, 0.833], ["O", 0.2318, 0.0316, 0.5059], ["Ge", 0.307, 0.7665, 0.7104], ["O", 0.4511, 0.4703, 0.6064], ["O", 0.471, 0.8456, 0.6831], ["O", 0.4992, 0.0782, 0.742], ["O", 0.5897, 0.6883, 0.2589], ["O", 0.2461, 0.8042, 0.5229], ["O", 0.1624, 0.6946, 0.3515], ["O", 0.9679, 0.5994, 0.5266], ["O", 0.6108, 0.9489, 0.2867], ["Ge", 0.0118, 0.1217, 0.7004], ["Ge", 0.1082, 0.086, 0.8051], ["Ge", 0.5057, 0.7672, 0.2884], ["O", 0.5399, 0.4342, 0.308], ["O", 0.3733, 0.7561, 0.43], ["O", 0.6838, 0.9031, 0.4142], ["Ge", 0.1948, 0.1615, 0.4832], ["O", 0.774, 0.3158, 0.5706], ["Ge", 0.1772, 0.3682, 0.3604], ["O", 0.9437, 0.2266, 0.2211], ["O", 0.0241, 0.6235, 0.4334], ["O", 0.7782, 0.3771, 0.4788], ["O", 0.8654, 0.0475, 0.5924], ["Ge", 0.294, 0.822, 0.3921], ["O", 0.323, 0.3395, 0.4848], ["H", 0.9446, 0.3062, 0.2366], ["H", 0.7657, 0.1593, 0.197], ["H", 0.9904, 0.1971, 0.2439], ["H", 0.4923, 0.3407, 0.2187], ["H", 0.362, 0.4426, 0.9087], ["H", 0.7135, 0.0217, 0.9042], ["H", 0.9004, 0.7852, 0.9104], ["H", 0.4494, 0.6896, 0.8769]]}, "definitions": "The barrier for holes is the channel's valence edge less the insulator's, and that for electrons is the insulator's conduction edge less the channel's. By our own rule, the glass's valence edge passes over one filled level for every 20 anions, which in oxides usually puts it 0.2 to 0.7 eV under the highest, and with nitrogen can put it further. Its conduction edge passes over up to as many empty levels that are spread over fewer than ten atoms.", "run_times": ["r²SCAN and HSE06 on the channel in our DFT code, 2 runs (3 to 12 atoms): 22 to 28 s each on 16 vCPUs (AMD EPYC, Intel Xeon).", "melt, quench and vibrations of the glass with PET-MAD, 6 runs (111 atoms): 2,036 to 2,471 s each on 4 vCPUs (AMD EPYC).", "r²SCAN relaxation of the glass in our DFT code, 6 runs (111 atoms): 193 to 718 s each on 16 vCPUs (AMD EPYC, Intel Xeon).", "levels of the glass in our DFT code, once with HSE06 and twice with dielectric-dependent PBE0, 6 runs (111 atoms): 294 to 1,999 s each on 16 vCPUs (AMD EPYC, Intel Xeon).", "melt and quench of the film with PET-MAD, 16 runs (132 atoms): 1,070 to 3,386 s each on 4 vCPUs (AMD EPYC, Intel Xeon).", "relaxation of the sheet on the film with PET-MAD and D3, 16 runs (168 atoms): 428 to 633 s each on 4 vCPUs (AMD EPYC).", "r²SCAN+rVV10 relaxation of the stack in our DFT code, 16 runs (168 atoms): 68 to 297 s each on 16 vCPUs (AMD EPYC, Intel Xeon)."]}